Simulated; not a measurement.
{"formula": "YCo2B2", "space_group": "C2/c", "property": "magnetic ground state among collinear orders", "method": {"name": "r²SCAN", "program": "dft", "known_error": "On metals of V to Ni other than oxides and halides in our tests, it told rightly whether a magnet has a net moment or is an antiferromagnet in 82 of 96, made strong magnets' net moments 14% too large on average, and gave moments to 13 of 22 that have no magnetic order. Its competing phases and elements may have used any of our builds. Put on one zero, their energies agreed within 0.13 meV per atom in nine of ten, but about one magnetic run in fifty ended in another state."}, "notes": ["The moments are spins alone, and a site's is that within a sphere whose radius is about 0.4 of its atom's shortest bond.", "r²SCAN puts the magnetic metals Cr, Fe and Co too low in energy beside many of their compounds, so one that has been made can seem unstable, most of all where that element is among its competing phases.", "Plain r²SCAN's moments in the antiferromagnetic metals that we tested were about right where the measured ones are large, but 1 to 2 μB too high where those are about 2 μB or less. Plain r²SCAN also gives moments, small or large, to many metals that have no magnetic order."], "caution": "Some of these results are doubtful; see the notes after them.", "structure": {"cell": {"a": 8.406, "b": 5.046, "c": 6.975, "beta": 127.26}, "sites": [["Y", "4e", 0, 0.1242, 0.25], ["Co", "8f", 0.1303, 0.3967, 0.701], ["B", "8f", 0.164, 0.333, 0.0161]], "relaxed_in": "r²SCAN", "starting_structure": "a guess, made by putting other elements into another crystal's structure, and relaxing or resizing it with learned potentials"}, "values": {"magnetic_order": "antiferromagnetic", "kind_of_order_is_decided_in_this_method": true, "net_moment_μB_per_formula_unit": 0.0, "site_moments_μB": {"Co": [0.58, -0.58]}, "list_of_orders": [{"order": "the ground state's order (spins opposed in all of the Co–Co pairs at 2.62 Å)", "energy_meV_per_magnetic_atom": -4.6}, {"order": "no moments", "energy_meV_per_magnetic_atom": 0}]}, "ground_state": {"method": "r²SCAN", "program": "dft", "energy_above_hull_meV_per_atom": 77}, "notes_on_the_results": {"notes": ["By their coarse meshes of k-points, the list's energies can be several meV off.", "The crystal lies 77 meV per atom above another structure of this formula, a measured one (COD 1511008) in space group I4/mmm.", "Spins are parallel out to 2.51 Å, and opposed in all of the Co–Co pairs at 2.66 Å and in none at 3.04 Å. The spins form (1 0 −1) layers 0.9 to 2.4 Å apart, two up and two down. DFT often gives a metal weak moments that the real one lacks, so this one's may not be real.", "This is the lowest state found from 11 collinear starts. The list's distances and energies, per Co, are from rougher runs with fewer k-points, on the structure relaxed from parallel spins. With the two compared states relaxed and with the full k-points, this state lies 10.0 meV per Co below the state without moments."]}}